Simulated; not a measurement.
{"formula": "RbIO3", "space_group": "R3m", "property": "refractive index and optical absorption", "method": {"name": "r²SCAN by independent particles, moved to HSE06's gap, without excitons, local fields, phonons or spin–orbit coupling", "program": "dft", "known_error": "In our tests on 54 crystals with direct gaps over 1.2 eV, it missed the refractive index measured below the gap by 3% on average, while Abbe numbers were about a quarter too high, and absorption near the edge was often only half the measured."}, "notes": ["Local fields, which are strong in a molecule or a molecular ion, would lower the index most along its bonds, and can halve the birefringence. If p, d or f levels of I form a band edge, spin–orbit coupling mixes them, which can shrink the spread between polarisations.", "The onsets share the error of HSE06's gap. In our tests on 150 semiconductors to which it gave 1 to 4 eV, HSE06 missed the measured gap by 0.3 eV on average, and was up to about 1 eV too narrow in ionic ones.", "Coordinates of k are in the reciprocal axes of the conventional cell.", "The remaining notes are on the crystal's structure and ground state.", "The gap in r²SCAN is typically 20 to 30% too narrow, by our tests.", "With spin–orbit coupling a gap in r²SCAN is usually too narrow, so it needn't be nearer the real one than the gap without."], "caution": "Some of these results are doubtful; see the notes after them.", "structure": {"cell": {"a": 6.404, "c": 7.915}, "sites": [["Rb", "3a", 0, 0, 0], ["I", "3a", 0, 0, 0.4878], ["O", "9b", 0.1445, 0.8555, 0.3796]], "relaxed_in": "r²SCAN", "starting_structure": "a calculated one from the Materials Project"}, "values": {"refractive_index_at_long_wavelengths": 1.87, "electronic_permittivity": 3.5, "refractive_index_at_589_nm": 1.92, "refractive_index_at_589_nm_by_polarisation": {"across c": 1.99, "along c": 1.78}, "birefringence_at_long_wavelengths": 0.179, "birefringence_at_589_nm": 0.206, "abbe_number": 22, "onset_of_direct_absorption_at_1_per_μm_eV": 3.98, "onset_above_band_gap_eV": 0.0, "onset_of_direct_absorption_at_10_per_μm_eV": 4.47, "direct_absorption_at_589_nm_per_μm": 0, "efficiency_of_an_ideal_solar_cell_0.5_μm_thick_by_direct_absorption_percent": 0.0}, "measured": ["The measured optical gap is 4 eV, at an unstated temperature, taken here to be of the form with space group R3m (quoted by Wang et al., New Journal of Chemistry, 2023).", "A measured optical gap includes the effect of vibrations, which usually narrow it, by as much as 1 eV in the widest gaps. The exciton's binding lowers it too, and only some calculations include that. It can lie above a calculated one where the gap is indirect or forbidden, or where it is read from a Tauc plot, which depends on the kind of transition that is assumed."], "ground_state": {"method": "r²SCAN", "program": "dft", "energy_above_hull_meV_per_atom": 0, "magnetic_order": "none"}, "notes_on_the_results": {"notes": ["Every transition is moved up by 0.74 eV, which makes the least direct gap 3.97 eV, as in HSE06. That is also its band gap.", "The transition across r²SCAN's least direct gap, at the zone-boundary point k = (0, 0, 1.5), is allowed: its Kane energy 2|p|²/m is 4.42 eV, as a mean over polarisations (6.6 across c and 0.00 along c). That is summed over the 2 transitions within about 0.03 eV of the lowest.", "Some polarisation reaches 1 per μm at 3.97 eV, and at 4.32 eV all of them do, a spread of 0.35 eV. By axis, it is first reached at 3.97 eV across c and 4.32 eV along c.", "Up to 11 eV, the mean ε₂, smoothed, has peaks of 3.2 at 5.9 eV and 3.4 at 9.0 eV.", "Spin–orbit coupling, which is left out, narrows the least direct gap by 0.23 eV, and may move the onsets by as much."]}, "run_times": {"this_property": ["HSE06 single point with band energies (5 atoms, 54 k-points, bands at 1 k-point): 10 s on 16 vCPUs (AMD EPYC).", "r²SCAN single point with independent-particle optics, 2 runs (5 atoms, 196 k-points): 7 s (1 k-point for the optics, 10 empty bands) and 54 s (20 empty bands) on 4 vCPUs (AMD EPYC).", "Together these used 6.7 vCPU-minutes."]}}